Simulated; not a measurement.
{"formula": "CuAl2", "space_group": "I4/mcm", "property": "relaxed structure and ground state", "method": {"name": "r²SCAN+rVV10", "program": "dft", "in_general": "The crystal is relaxed with density functional theory in a plane-wave PAW code, using r²SCAN+rVV10, with spin. That is r²SCAN, a meta-GGA functional, with the nonlocal rVV10 term for dispersion forces. DFT starts from a learned potential's guess (PET-MAD or PET-OMat) where that lies near the starting structure, and from the starting structure too where the guess goes far. A few collinear magnetic orders are tried wherever a moment survives, and the relaxation keeps the starting symmetry unless such an order lowers it. All this is at 0 K, for perfectly ordered crystals, without zero-point energy, spin–orbit coupling or a Hubbard U."}, "structure": {"cell": {"a": 5.986, "c": 4.793}, "sites": [["Cu", "4a", 0, 0, 0.25], ["Al", "8h", 0.1593, 0.6593, 0]], "relaxed_in": "r²SCAN+rVV10", "starting_structure": "a measured one from the Crystallography Open Database", "before_relaxation": {"space_group": "I4/mcm", "cell": {"a": 6.067, "c": 4.877}, "sites": [["Cu", "4a", 0, 0, 0.25], ["Al", "8h", 0.1581, 0.6581, 0]]}}, "values": {"volume_Å3_per_atom": 14.32, "density_g_per_cm3": 4.54, "formation_energy_eV_per_atom": -0.153, "cohesive_energy_eV_per_atom": 4.03, "band_gap_eV": 0.0, "magnetic_order": "none"}, "measured": ["Measured at an unlisted temperature: a = 6.067 Å and c = 4.877 Å (Meetsma et al., Journal of Solid State Chemistry, 1989; COD 9012196). The relaxed volume is 4.3% smaller. In the measured cell, the relaxed fractional coordinates put every atom within 0.01 Å of its measured place."], "notes_on_the_results": {"notes": ["Relaxed CuAl₂: space group I4/mcm, 6 atoms in the primitive cell, 14.32 Å³ per atom, 4.54 g/cm³", "Neighbours: Cu has 2 Cu at 2.40 Å and 8 Al at 2.55 Å. Al has 4 Cu at 2.55 Å and 7 Al (1 at 2.70, 2 at 2.85 and 4 at 3.06 Å).", "Formation energy: −0.153 eV per atom, from fcc Cu (space group Fm-3m) and fcc Al (space group Fm-3m).", "Magnetism: no moments. No lower state came from starting with parallel spins.", "Band gap (r²SCAN+rVV10): none, so it is a metal. The density of states at the Fermi level, averaged over about 0.1 eV, is 0.32 per eV per atom."]}, "run_times": {"this_calculation": ["r²SCAN+rVV10 single point, 5 runs (6 atoms): from 3 s (360 k-points, light settings) to 6 s (360 k-points, spin-polarised, light settings) on 4 vCPUs, summing to 24 s.", "r²SCAN+rVV10 relaxation (6 atoms, 8×8×8 k-mesh, 6 steps): 9 s on 4 vCPUs (Intel Xeon).", "r²SCAN+rVV10 relaxation (6 atoms, 11×11×11 k-mesh, 5 steps): 6 s on 16 vCPUs (Intel Xeon).", "r²SCAN+rVV10 single point with band energies (6 atoms, 8×8×8 k-mesh, bands at 248 k-points): 11 s on 4 vCPUs (Intel Xeon).", "Together these used 4.5 vCPU-minutes."]}}